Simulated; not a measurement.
{"formula": "BaSrRhO3", "space_group": "C2/m", "property": "relaxed structure and formation energy", "method": {"name": "r²SCAN", "program": "dft", "known_error": "On oxides and halides in our tests, it missed measured formation enthalpies by 0.07 eV per atom and volumes by 1% on average. Its competing phases and elements may have used any of our builds. Put on one zero, their energies agreed within 0.13 meV per atom in nine of ten, but about one magnetic run in fifty ended in another state."}, "notes": ["A learned potential took the relaxation's first steps, and DFT finished it. No distortion of lower symmetry was looked for, except any that an order of spins or orbitals brings, so the crystal may be unstable against one.", "The hull is built from a list of measured and predicted phases of these elements, in the same method. Most of those were relaxed by a learned potential and then loosely by DFT, which in a few left the potential's cell as it was.", "In our tests the cohesive energies of 22 transition metals missed by 0.4 eV per atom on average, and a compound carries its elements' errors in proportion.", "The states at the Fermi level are averaged over about 0.1 eV.", "A label such as O1 counts that element's sites, in the structure's order.", "The formation energy is relative to bcc Ba, fcc Sr (ferromagnetic in r²SCAN, unlike the real metal; the moments lower that metal by about 8 meV per Sr atom), fcc Rh and O₂ molecules.", "Our list of phases has no other structure of this formula, so none was compared.", "Without a U, r²SCAN can turn an insulating oxide or halide with moments into a metal.", "The calculation leaves out spin–orbit coupling, which is strong on Rh, and can change or remove the moments, and with them the order and any gap.", "r²SCAN can give a metal moments that are too large, or that the real one lacks, and can choose the wrong order."], "caution": "Some of these results are doubtful; see the notes after them.", "values": {"formation_energy_eV_per_atom": -2.24, "energy_above_hull_meV_per_atom": 29, "cohesive_energy_eV_per_atom": 5.21, "band_gap_eV": 0.0, "states_at_fermi_level_per_eV_per_atom": 0.16, "unenhanced_sommerfeld_coefficient_mJ_per_K2_per_mol_of_atoms": 0.37, "density_g_per_cm3": 6.44, "volume_Å3_per_atom": 16.15, "magnetic_order": "ferromagnetic", "kind_of_order_is_decided_in_this_method": false, "net_moment_μB_per_formula_unit": 1.0, "dimensions_of_bonding": 3, "is_polar": false, "nearest_neighbours_Å": {"Rh–O": 1.95, "Sr–O": 2.52, "Ba–O": 2.61}, "neighbours": {"Ba": "7 O at 2.61 to 2.82 Å", "Sr": "7 O at 2.52 to 2.64 Å", "Rh": "4 O (2 at 1.95, 1 at 2.08 and 1 at 2.09 Å) [RhO₄ square]", "O1": "2 Rh at 1.95 Å (179° apart), 2 Sr at 2.62 and 2.64 Å and 2 Ba at 2.78 and 2.81 Å", "O2": "1 Rh at 2.09 Å, 3 Sr (1 at 2.52 and 2 at 2.63 Å) and 2 Ba at 2.79 Å", "O3": "1 Rh at 2.08 Å, 3 Ba (1 at 2.61 and 2 at 2.82 Å) and 2 Sr at 2.64 Å"}, "shortest_distances_of_other_pairs_Å": {"Sr–Rh": 3.27, "Ba–Rh": 3.38, "Rh–Rh": 3.5, "Ba–Sr": 3.74, "Sr–Sr": 3.76, "Ba–Ba": 3.81}, "lowest_mixture_of_other_formulas": [{"formula": "Ba3SrRhO6", "space_group": "R-3c", "share_of_atoms": 0.611, "formation_energy_eV_per_atom": -2.458, "structure_is_by_analogy": true}, {"formula": "Sr4RhO6", "space_group": "R-3c", "share_of_atoms": 0.306, "formation_energy_eV_per_atom": -2.512, "structure_is_from": "the Materials Project"}, {"formula": "Rh", "share_of_atoms": 0.083}], "energy_above_that_mixture_meV_per_atom": 29}, "structure": {"cell": {"a": 13.693, "b": 3.893, "c": 7.561, "beta": 105.91}, "sites": [["Ba", "4i", 0.1446, 0, 0.0747], ["Sr", "4i", 0.1501, 0, 0.5723], ["Rh", "4i", 0.5, 0, 0.2687], ["O", "4i", 0.0002, 0, 0.7287], ["O", "4i", 0.3412, 0, 0.6558], ["O", "4i", 0.3423, 0, 0.1876]], "relaxed_in": "r²SCAN", "before_relaxation": {"source": "a calculated one from the Alexandria database", "space_group": "C2/m", "cell": {"a": 13.907, "b": 3.903, "c": 7.675, "beta": 105.94}, "sites": [["Ba", "4i", 0.1451, 0, 0.0751], ["Sr", "4i", 0.1507, 0, 0.5725], ["Rh", "4i", 0.5, 0, 0.2683], ["O", "4i", 0.0001, 0, 0.7284], ["O", "4i", 0.3404, 0, 0.6551], ["O", "4i", 0.3416, 0, 0.1873]]}}, "notes_on_the_results": {"notes": ["Through its 7 O, Ba shares faces with 2 Sr, edges with 5 Ba, 2 Sr and 4 Rh, and corners with 6 Sr and 1 Rh. Through its 7 O, Sr shares faces with 2 Ba, edges with 2 Ba, 5 Sr and 4 Rh, and corners with 6 Ba and 1 Rh. Through its 4 O, Rh shares edges with 4 Ba and 4 Sr, and corners with 1 Ba, 1 Sr and 2 Rh (Rh–O–Rh 179°).", "The magnetic order is undecided, since the lowest states are too close to rank with confidence.", "Its electrons could fill whole bands, but these overlap the next by at least 1.50 eV."]}, "run_times": {"relaxation_and_ground_state": ["The learned potential PET-MAD, first guess at the structure, which DFT may not use (12 atoms): 13 s on 4 vCPUs (AMD EPYC).", "r²SCAN single point, 2 runs (12 atoms): 13 s (144 k-points, light settings) and 20 s (60 k-points, spin-polarised) on 4 vCPUs (AMD EPYC).", "r²SCAN single point, 16 runs (spin-polarised): from 10 s (12 atoms, 160 k-points, light settings) to 57 s (12 atoms, 540 k-points) on 16 vCPUs, summing to 5.3 min.", "r²SCAN relaxation, 4 runs (12 atoms, spin-polarised): from 21 s (200 k-points, 5 steps) to 69 s (540 k-points, 3 steps) on 16 vCPUs (AMD EPYC), summing to 2.7 min.", "r²SCAN single point with band energies, 2 runs (12 atoms, 540 k-points, spin-polarised): 25 s (bands at 17 k-points) and 40 s (bands at 320 k-points) on 16 vCPUs (AMD EPYC).", "Together these used 2.5 vCPU-hours."]}}